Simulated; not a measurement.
{"formula": "ZnTa2N4", "space_group": "Fd-3m", "property": "orbital make-up of the electronic states", "method": {"name": "r²SCAN, with Löwdin's projections of the states", "program": "our DFT code", "known_error": "In our tests on 61 crystals, our DFT code and VASP agreed within 0.05 eV on a centre and 1 point on a share nine times in ten, but another choice of orbitals often changes a share by 10 to 60% of itself, and typically moves a centre by 0.1 eV, or by 0.3 for an early metal's d and 0.7 for a metal's p."}, "notes": ["Our DFT code projects the states on free atoms' orbitals, made orthogonal by Löwdin's method, and our own script averages over energy, so counts and shares are approximate.", "A shell's centre is the mean energy of the middle 80% of its filled states, over all its element's atoms, and its marks are the means around their 10% and 90% points. Its count includes its share of the bonds, so a formally empty shell has one too.", "What a shell has below the lowest energy that is counted, as in the 2s bands of N, O and F, is left out, so its count can be short.", "In our tests against measurement (in arXiv:1505.05245 and arXiv:2007.11150), r²SCAN put the d states of Zn and Cd 1.6 to 3.2 eV too high.", "Energies are from the valence-band top, and states are counted down to −12 eV, or −17 for Zn 3d. A shell may have gaps between its marks, so its centre is a mean and needn't be a level. Weight in a distant band can pull a mark far out, and the centre too.", "The shares of the highest filled and the lowest empty state are means over any states that are degenerate with them. Those within 0.3 eV can differ, since a flatter band nearby can outweigh that state.", "The rest of the states lies in shells that aren't named, such as most elements' outer s, or in no orbital, as between the atoms. Most metals' empty p shells aren't projected on, so their neighbours' counts and shares take in part of that weight.", "These states are calculated without spin–orbit coupling, which would split Ta 5d."], "structure": {"origin_choice": 2, "cell": {"a": 8.728}, "sites": [["Zn", "8a", 0.125, 0.125, 0.125], ["Ta", "16d", 0.5, 0.5, 0.5], ["N", "32e", 0.2609, 0.2609, 0.2609]], "relaxed_in": "r²SCAN", "starting_structure": "a calculated one from the Alexandria database"}, "values": {"filled_shells": {"Zn 3d": {"electrons_per_atom": 10.0, "centre_eV": -5.62, "lower_mark_eV": -6.1, "upper_mark_eV": -3.7}, "Ta 5d": {"electrons_per_atom": 2.6, "centre_eV": -3.94, "lower_mark_eV": -6.1, "upper_mark_eV": -1.7}, "N 2p": {"electrons_per_atom": 4.3, "centre_eV": -3.05, "lower_mark_eV": -5.8, "upper_mark_eV": -0.9}}, "shares_within_0.3_eV_of_the_valence_band_top_percent": {"N 2p": 85, "Ta 5d": 8, "Zn 3d": 4, "the rest": 3}, "shares_within_0.3_eV_of_the_conduction_band_bottom_percent": {"Ta 5d": 82, "N 2p": 17, "Zn 3d": 1, "the rest": 1}, "shares_of_the_highest_filled_state_percent": {"N 2p": 93, "Zn 3d": 4, "the rest": 3}, "shares_of_the_lowest_empty_state_percent": {"Ta 5d": 93, "N 2p": 6, "Zn 3d": 1}}, "ground_state": {"method": "r²SCAN", "program": "our DFT code", "energy_above_hull_meV_per_atom": 30, "magnetic_order": "none"}, "notes_on_the_results": {"notes": ["The remaining notes are on the crystal's structure and ground state.", "At its size, the gap in r²SCAN is typically 20 to 40% too narrow, by our tests, and can be under half the real one."]}, "run_times": {"this_property": ["Our DFT code, r²SCAN single point with density of states (14 atoms, 6×6×6 k-mesh, 11×11×11 k-mesh for the density of states): 6 s on 16 vCPUs (AMD EPYC)."]}}